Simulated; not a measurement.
{"formula": "La2AgZn16", "space_group": "R3m", "property": "orbital make-up of the electronic states", "method": {"name": "r²SCAN, with Löwdin's projections of the states", "program": "our DFT code", "known_error": "In our tests on 61 crystals, our DFT code and VASP agreed within 0.05 eV on a centre and 1 point on a share nine times in ten, but another choice of orbitals often changes a share by 10 to 60% of itself, and typically moves a centre by 0.1 eV, or by 0.3 for an early metal's d and 0.7 for a metal's p."}, "notes": ["Our DFT code projects the states on free atoms' orbitals, made orthogonal by Löwdin's method, and our own script averages over energy, so counts and shares are approximate.", "A shell's centre is the mean energy of the middle 80% of its filled states, over all its element's atoms, and its marks are the means around their 10% and 90% points. Its count includes its share of the bonds, so a formally empty shell has one too.", "In our tests against measurement (in arXiv:1505.05245 and arXiv:2007.11150), r²SCAN put the d states of Zn and Cd 1.6 to 3.2 eV too high.", "Energies are from the Fermi level, and states are counted down to −12 eV, or −17 for La 5d and Zn 3d. A shell may have gaps between its marks, so its centre is a mean and needn't be a level. Weight in a distant band can pull a mark far out, and the centre too.", "Densities of states are of both spins, and are converged to about 5%, except beside narrow peaks and in dips. Those at the Fermi level are averaged over about 0.1 eV, so beside a steep edge they take in its tail.", "The d shell of La is wide enough to take in part of the neighbours' states, so its weight in the filled states and at the Fermi level can be too high.", "The f shell of La is empty in the free atom, so its count is mixed in from other states, and its weight in the filled states and at the Fermi level depends much on the projection."], "caution": "Some of these results are doubtful; see the notes after them.", "values": {"filled_shells": {"La 5d": {"electrons_per_atom": 3.3, "centre_eV": -2.03, "lower_mark_eV": -6.5, "upper_mark_eV": -0.3}, "La 4f": {"electrons_per_atom": 0.2, "centre_eV": -1.57, "lower_mark_eV": -6.0, "upper_mark_eV": -0.2}, "Ag 4d": {"electrons_per_atom": 9.8, "centre_eV": -5.27, "lower_mark_eV": -6.7, "upper_mark_eV": -4.3}, "Zn 3d": {"electrons_per_atom": 10.0, "centre_eV": -7.59, "lower_mark_eV": -8.3, "upper_mark_eV": -7.1}}, "states_at_the_fermi_level_per_eV_per_atom": 0.3, "mean_states_per_eV_per_atom_in_ranges_from_the_fermi_level": {"−1.5 to 0 eV": 0.37, "−0.3 to 0 eV": 0.37, "0 to 0.3 eV": 0.25, "0 to 1.5 eV": 0.24}, "shares_at_the_fermi_level_percent": {"La 5d": 31, "La 4f": 4, "Zn 3d": 2, "Ag 4d": 1, "the rest": 63}, "states_at_the_fermi_level_per_eV_per_atom_of_its_element": {"La 5d": 0.9, "La 4f": 0.1, "Ag 4d": 0.038, "Zn 3d": 0.006}}, "structure": {"cell": {"a": 9.044, "c": 13.242}, "sites": [["La", "3a", 0, 0, 0], ["La", "3a", 0, 0, 0.3221], ["Ag", "3a", 0, 0, 0.5635], ["Zn", "3a", 0, 0, 0.7651], ["Zn", "9b", 0.1641, 0.8359, 0.1499], ["Zn", "9b", 0.1674, 0.8326, 0.494], ["Zn", "9b", 0.1692, 0.8308, 0.8391], ["Zn", "18c", 0, 0.2888, 0.6608]], "relaxed_in": "r²SCAN", "starting_structure": "a guess, made by putting other elements into another crystal's structure, and relaxing or resizing it with learned potentials"}, "ground_state": {"method": "r²SCAN", "program": "our DFT code", "energy_above_hull_meV_per_atom": 1, "magnetic_order": "none"}, "notes_on_the_results": {"notes": ["Within 1.5 eV of the Fermi level the density of states, per eV and atom and averaged over about 0.1 eV, is highest (0.48) at −1.00 eV. Within 1.5 eV of the Fermi level it is lowest (0.18) at +0.45 eV.", "The rest of the states lies in shells that aren't named, such as most elements' outer s, or in no orbital, as between the atoms. At the Fermi level it is so large that the named shells are a poor description. Most metals' empty p shells aren't projected on, so their neighbours' counts and shares take in part of that weight."]}, "run_times": {"this_property": ["Our DFT code, r²SCAN single point with density of states (19 atoms, 6×6×6 k-mesh, 10×10×10 k-mesh for the density of states): 2.0 min on 16 vCPUs (Intel Xeon)."]}}